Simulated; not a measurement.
{"material": "amorphous AlBO₃ on InAs", "family": "amorphous insulators on silicon, germanium and other cubic channels", "design": {"channel": "InAs", "host": "B", "guest": "Al", "share": 0.5, "nitrogen": 0}, "what": "one periodic stack of amorphous AlBO₃ and InAs(001), with two interfaces", "formula": "Al38In48As40B38O126", "method": "A stack is periodic, with two abrupt interfaces on InAs(001), and has no native oxide, interlayer, hydrogen or fixed charge. Both of the channel's faces end in In. The insulator has just enough extra anions to take the electrons of the faces' cut bonds. The insulator was melted and quenched between the faces by the learned potential PET-MAD, with every mass set to 25 u, under restraints that keep the channel whole, its back bonds free of anions, the anions apart and the film unpolarised. Then r²SCAN relaxed it for up to about eight steps at one k-point, with the channel's inner planes held, and lined up the two sides by the potentials at their atoms. The insulator's edges are medians over 6 cells of the glass alone, which PET-MAD quenched and r²SCAN relaxed. They are from PBE0 with 1/ε∞ of exact exchange, in one snapshot of PET-MAD's zero-point and 300 K vibrations. The channel's edges are HSE06's at r²SCAN's lattice, with the valence edge raised as spin–orbit coupling raises r²SCAN's. The code is our DFT code, but for the channel's lattice and spin–orbit shift and the glass's ε∞, which are VASP's.", "check_against_measurements": {"summary": "This method failed its check, against internal photoemission from one group on 12 channels and photoemission from seven groups on silicon. Between channels, a change in the insulator's conduction edge over the channel's valence edge was 0.68 eV off (root mean square), where 0.5 was allowed and predicting no change gives 0.70. A change of insulator was 0.69 eV off for electrons, against 0.64, and 0.87 for holes, against 0.92. Without silica, both were about twice as far off as predicting no change. Against internal photoemission, the conduction edges of insulators other than silica lay 0.5 eV too low on silicon, on average, and 0.5 eV too high on germanium. Barriers for holes were 0.7 eV too high on average, and Al₂O₃'s and HfO₂'s on silicon 0.9 to 2.3 eV too high. Nine of the alloy channels weren't compared, SiGe among them. The channel's gap, which the barrier for electrons subtracts, is unchecked, as are the density, the permittivity and the bonds.", "properties": {}}, "caveats": ["The potential feels no long-range field, and it sets where the ions near the interface end up, and so the interface's dipole. Melting eight pairs again in r²SCAN moved their mean barriers by up to 0.7 eV, and the standard errors leave that out.", "A stack has a gap if r²SCAN gives it over 0.3 eV at its one k-point. The others are averaged in, and the mean is unsound if they are the majority.", "By our own rule, a cell is partly crystallised if its cations' strongest Bragg peak is over half a perfect crystal's. Glassy ones have 0.15 to 0.4 of it, and some lie between.", "The hybrid's gaps of these glasses can miss those of real films by about 2 eV either way. Silica's is 9.9 eV against a measured 8.9 (Afanas'ev and Stesmans, 2000)."], "against_photoemission": "This very pair wasn't compared. In the check's Al₂O₃ on InAs, the insulator's conduction edge over the channel's valence edge is 0.26 eV above one group's measured value, and the barrier for holes is 0.80 eV above what follows from that group's gap of the insulator. This design may miss by another amount.", "this_stack": {"electron_barrier_ev": 4.835, "hole_barrier_ev": 3.409, "r2scan_gap_at_one_k_point_ev": 1.354}, "mean_of_all_stacks": {"electron_barrier_ev": 4.861, "hole_barrier_ev": 3.383, "percent_with_a_gap": 100.0}, "partly_crystallised": false, "strongest_bragg_peak_of_the_cations": 0.124, "mean_atom_of_the_channel_faces": {"bonds_to_insulator_anions": 2.5, "bonds_to_insulator_cations": 0.375, "bonds_along_the_face": 0.0, "share_with_under_four_bonds": 0.0}, "largest_force_left_ev_angstrom": 0.219, "quench_ps": 13.8, "structure_from_learned_potential": {"lattice_angstrom": [[12.219, 0.0, 0.0], [0.0, 12.219, 0.0], [0.0, 0.0, 33.347]], "sites_fractional": [["In", 0.0015, 0.0197, 0.4575], ["In", 0.2694, 0.2938, 0.4534], ["In", 0.0076, 0.5095, 0.4539], ["In", 0.2759, 0.7964, 0.4581], ["In", 0.5219, 0.0097, 0.4582], ["In", 0.7666, 0.2865, 0.4608], ["In", 0.4983, 0.5202, 0.4451], ["In", 0.7876, 0.7908, 0.456], ["As", 0.1286, 0.3888, 0.407], ["As", 0.3835, 0.1352, 0.4154], ["As", 0.1349, 0.8962, 0.4115], ["As", 0.3734, 0.6534, 0.4088], ["As", 0.6421, 0.393, 0.4088], ["As", 0.8749, 0.1422, 0.414], ["As", 0.6356, 0.881, 0.4115], ["As", 0.8809, 0.6373, 0.4116], ["In", 0.0036, 0.2548, 0.3655], ["In", 0.2629, 0.0115, 0.3661], ["In", 0.0112, 0.7608, 0.3673], ["In", 0.2586, 0.5117, 0.364], ["In", 0.5084, 0.258, 0.368], ["In", 0.7582, 0.0089, 0.3659], ["In", 0.5114, 0.76, 0.364], ["In", 0.7643, 0.5137, 0.364], ["As", 0.125, 0.125, 0.3206], ["As", 0.375, 0.375, 0.3206], ["As", 0.125, 0.625, 0.3206], ["As", 0.375, 0.875, 0.3206], ["As", 0.625, 0.125, 0.3206], ["As", 0.875, 0.375, 0.3206], ["As", 0.625, 0.625, 0.3206], ["As", 0.875, 0.875, 0.3206], ["In", 0.0, 0.0, 0.2748], ["In", 0.25, 0.25, 0.2748], ["In", 0.0, 0.5, 0.2748], ["In", 0.25, 0.75, 0.2748], ["In", 0.5, 0.0, 0.2748], ["In", 0.75, 0.25, 0.2748], ["In", 0.5, 0.5, 0.2748], ["In", 0.75, 0.75, 0.2748], ["As", 0.125, 0.375, 0.229], ["As", 0.375, 0.125, 0.229], ["As", 0.125, 0.875, 0.229], ["As", 0.375, 0.625, 0.229], ["As", 0.625, 0.375, 0.229], ["As", 0.875, 0.125, 0.229], ["As", 0.625, 0.875, 0.229], ["As", 0.875, 0.625, 0.229], ["In", 0.0, 0.25, 0.1832], ["In", 0.25, 0.0, 0.1832], ["In", 0.0, 0.75, 0.1832], ["In", 0.25, 0.5, 0.1832], ["In", 0.5, 0.25, 0.1832], ["In", 0.75, 0.0, 0.1832], ["In", 0.5, 0.75, 0.1832], ["In", 0.75, 0.5, 0.1832], ["As", 0.125, 0.125, 0.1374], ["As", 0.375, 0.375, 0.1374], ["As", 0.125, 0.625, 0.1374], ["As", 0.375, 0.875, 0.1374], ["As", 0.625, 0.125, 0.1374], ["As", 0.875, 0.375, 0.1374], ["As", 0.625, 0.625, 0.1374], ["As", 0.875, 0.875, 0.1374], ["In", 0.9931, 0.0046, 0.0876], ["In", 0.2444, 0.2565, 0.0938], ["In", 0.9951, 0.5048, 0.0932], ["In", 0.2496, 0.7526, 0.0895], ["In", 0.4996, 0.9992, 0.095], ["In", 0.7463, 0.2503, 0.0894], ["In", 0.4921, 0.5068, 0.0901], ["In", 0.7511, 0.7522, 0.0931], ["As", 0.1137, 0.376, 0.0477], ["As", 0.3908, 0.1452, 0.0541], ["As", 0.1351, 0.8884, 0.0402], ["As", 0.3742, 0.6343, 0.042], ["As", 0.6065, 0.3712, 0.0445], ["As", 0.8536, 0.1166, 0.0399], ["As", 0.6124, 0.8653, 0.0502], ["As", 0.8849, 0.6411, 0.0461], ["In", 0.982, 0.2592, 0.0029], ["In", 0.263, 0.0504, 0.0041], ["In", 0.0234, 0.7501, 0.9953], ["In", 0.2315, 0.5053, 0.0033], ["In", 0.476, 0.2531, 0.9888], ["In", 0.6667, 0.0136, 0.9987], ["In", 0.489, 0.7762, 0.9914], ["In", 0.7496, 0.5031, 0.0141], ["O", 0.6078, 0.2116, 0.5667], ["O", 0.1616, 0.5019, 0.7138], ["O", 0.5772, 0.5629, 0.5925], ["O", 0.9403, 0.9912, 0.9372], ["O", 0.9273, 0.5073, 0.7186], ["Al", 0.899, 0.0267, 0.8201], ["Al", 0.5611, 0.1021, 0.6913], ["O", 0.156, 0.2806, 0.8728], ["B", 0.8194, 0.7641, 0.6609], ["B", 0.2671, 0.7843, 0.8467], ["O", 0.51, 0.6901, 0.7255], ["O", 0.4453, 0.6505, 0.8371], ["Al", 0.708, 0.9999, 0.7564], ["B", 0.3299, 0.8373, 0.9187], ["O", 0.3062, 0.4052, 0.6738], ["O", 0.7214, 0.5628, 0.7465], ["B", 0.5362, 0.4636, 0.7925], ["B", 0.115, 0.0596, 0.7952], ["O", 0.281, 0.8726, 0.8242], ["O", 0.2315, 0.7083, 0.5695], ["O", 0.3434, 0.5392, 0.9395], ["B", 0.7595, 0.6722, 0.5315], ["Al", 0.0622, 0.3407, 0.9066], ["O", 0.7205, 0.3702, 0.6241], ["O", 0.3657, 0.8288, 0.744], ["B", 0.8857, 0.3983, 0.7255], ["O", 0.2072, 0.0143, 0.7726], ["O", 0.5199, 0.9395, 0.9686], ["B", 0.8611, 0.7485, 0.929], ["Al", 0.3352, 0.608, 0.8092], ["O", 0.9719, 0.5631, 0.8766], ["O", 0.8476, 0.1583, 0.6409], ["O", 0.5245, 0.47, 0.753], ["O", 0.5431, 0.1483, 0.8311], ["Al", 0.7585, 0.0672, 0.6668], ["O", 0.3694, 0.1334, 0.8673], ["O", 0.942, 0.0511, 0.869], ["B", 0.6543, 0.2312, 0.5315], ["O", 0.8983, 0.3871, 0.4808], ["Al", 0.239, 0.8637, 0.7741], ["Al", 0.0536, 0.1537, 0.5455], ["Al", 0.2563, 0.3273, 0.5504], ["O", 0.1271, 0.1296, 0.9828], ["Al", 0.3581, 0.4572, 0.6254], ["B", 0.2358, 0.4539, 0.6941], ["Al", 0.5461, 0.8884, 0.6494], ["O", 0.7258, 0.1765, 0.8777], ["O", 0.2463, 0.8387, 0.6394], ["O", 0.6155, 0.3051, 0.5037], ["B", 0.4145, 0.7132, 0.7421], ["O", 0.6039, 0.6785, 0.9632], ["O", 0.2089, 0.3602, 0.5033], ["B", 0.7426, 0.0618, 0.5118], ["O", 0.5328, 0.0685, 0.8963], ["Al", 0.0444, 0.5773, 0.9255], ["O", 0.0589, 0.5961, 0.6478], ["O", 0.227, 0.6905, 0.8288], ["O", 0.3977, 0.9126, 0.4835], ["Al", 0.5915, 0.5658, 0.722], ["O", 0.6951, 0.6972, 0.8272], ["Al", 0.6087, 0.4553, 0.9139], ["O", 0.8415, 0.741, 0.6212], ["O", 0.8144, 0.0175, 0.7145], ["B", 0.9563, 0.1674, 0.624], ["O", 0.4549, 0.4205, 0.8165], ["Al", 0.121, 0.897, 0.6208], ["Al", 0.7561, 0.57, 0.8007], ["O", 0.1671, 0.9663, 0.5759], ["O", 0.6512, 0.6772, 0.5234], ["O", 0.4902, 0.4042, 0.9356], ["Al", 0.1276, 0.1072, 0.6659], ["O", 0.7668, 0.6807, 0.9224], ["O", 0.839, 0.8754, 0.6707], ["Al", 0.4833, 0.3659, 0.5055], ["B", 0.8706, 0.9185, 0.7072], ["B", 0.3384, 0.8652, 0.6257], ["B", 0.2275, 0.0514, 0.733], ["O", 0.0626, 0.8325, 0.5321], ["O", 0.8389, 0.4872, 0.8318], ["Al", 0.7797, 0.7887, 0.7992], ["O", 0.6758, 0.1873, 0.6787], ["B", 0.0449, 0.6591, 0.6164], ["O", 0.4328, 0.1426, 0.6729], ["O", 0.5903, 0.5362, 0.6697], ["O", 0.6066, 0.5941, 0.898], ["O", 0.9087, 0.889, 0.58], ["O", 0.6198, 0.5115, 0.8152], ["O", 0.0694, 0.9817, 0.656], ["Al", 0.2724, 0.0851, 0.5792], ["O", 0.4061, 0.3006, 0.5421], ["O", 0.7502, 0.181, 0.5169], ["O", 0.9938, 0.2349, 0.5084], ["Al", 0.0888, 0.6396, 0.848], ["Al", 0.6092, 0.4509, 0.6258], ["O", 0.3985, 0.1548, 0.6023], ["O", 0.644, 0.0252, 0.4989], ["Al", 0.044, 0.5739, 0.6986], ["O", 0.1575, 0.6157, 0.8952], ["O", 0.3428, 0.6463, 0.7597], ["O", 0.5846, 0.7609, 0.6386], ["O", 0.6582, 0.3576, 0.881], ["O", 0.8445, 0.8362, 0.961], ["B", 0.9905, 0.0368, 0.9039], ["O", 0.7183, 0.8623, 0.7625], ["B", 0.9576, 0.3383, 0.5136], ["O", 0.3487, 0.3829, 0.9809], ["O", 0.8886, 0.3628, 0.764], ["O", 0.9283, 0.8746, 0.4704], ["Al", 0.771, 0.2823, 0.6587], ["O", 0.9501, 0.881, 0.7314], ["Al", 0.4834, 0.2602, 0.5849], ["O", 0.8822, 0.8106, 0.893], ["Al", 0.2596, 0.6528, 0.9298], ["O", 0.8715, 0.8752, 0.8272], ["O", 0.7922, 0.6904, 0.6877], ["O", 0.8586, 0.3778, 0.9859], ["Al", 0.5394, 0.6102, 0.5442], ["B", 0.3936, 0.4448, 0.9505], ["O", 0.3748, 0.1296, 0.9618], ["Al", 0.8461, 0.632, 0.7309], ["O", 0.9236, 0.2148, 0.8087], ["B", 0.387, 0.9141, 0.7164], ["O", 0.0229, 0.233, 0.9402], ["O", 0.3077, 0.9928, 0.7145], ["O", 0.8142, 0.5843, 0.5457], ["B", 0.8439, 0.9374, 0.9427], ["O", 0.8189, 0.7643, 0.5182], ["Al", 0.5233, 0.6365, 0.6367], ["O", 0.032, 0.6251, 0.5776], ["O", 0.8066, 0.2973, 0.9232], ["O", 0.7394, 0.2763, 0.7972], ["Al", 0.6637, 0.0995, 0.9176], ["O", 0.7144, 0.4539, 0.951], ["B", 0.9194, 0.8085, 0.6052], ["B", 0.3663, 0.1333, 0.6418], ["O", 0.424, 0.3665, 0.4578], ["Al", 0.4431, 0.0256, 0.9365], ["O", 0.1675, 0.1272, 0.7158], ["O", 0.8562, 0.675, 0.7815], ["O", 0.2729, 0.4716, 0.8069], ["O", 0.1411, 0.1446, 0.8199], ["Al", 0.9484, 0.5414, 0.5459], ["O", 0.9966, 0.6966, 0.7195], ["O", 0.227, 0.9113, 0.5096], ["O", 0.0312, 0.7784, 0.6192], ["B", 0.3298, 0.9584, 0.5127], ["O", 0.0668, 0.0259, 0.5177], ["O", 0.3549, 0.0365, 0.5386], ["Al", 0.2577, 0.2021, 0.8466], ["B", 0.3515, 0.3833, 0.81], ["B", 0.8478, 0.2835, 0.7896], ["O", 0.4284, 0.9051, 0.6144], ["O", 0.0905, 0.5433, 0.8092], ["O", 0.1168, 0.3555, 0.794], ["O", 0.974, 0.3714, 0.8641], ["O", 0.9728, 0.4015, 0.5463], ["B", 0.4781, 0.1208, 0.8617], ["O", 0.2576, 0.0966, 0.6375], ["O", 0.1529, 0.6366, 0.9701], ["B", 0.9249, 0.4764, 0.8558], ["B", 0.1303, 0.9315, 0.5342], ["Al", 0.682, 0.1682, 0.823], ["O", 0.4843, 0.3732, 0.6179], ["O", 0.3423, 0.9431, 0.9168], ["O", 0.6185, 0.1564, 0.964], ["B", 0.7322, 0.2847, 0.8924], ["B", 0.9316, 0.814, 0.8566], ["O", 0.1911, 0.1938, 0.56], ["O", 0.761, 0.0565, 0.8031], ["O", 0.5943, 0.0673, 0.7398], ["B", 0.3083, 0.6911, 0.5409], ["O", 0.322, 0.2811, 0.8108], ["O", 0.7447, 0.9932, 0.9378], ["O", 0.9669, 0.1414, 0.5854], ["O", 0.2665, 0.415, 0.5899], ["B", 0.1513, 0.4552, 0.8023], ["O", 0.0186, 0.0149, 0.7911], ["O", 0.5126, 0.5054, 0.5086], ["O", 0.3895, 0.5919, 0.6356], ["O", 0.0691, 0.4444, 0.9411], ["O", 0.3434, 0.7667, 0.9511], ["O", 0.4722, 0.9148, 0.6929], ["Al", 0.5805, 0.6283, 0.8456], ["Al", 0.1186, 0.6932, 0.5349], ["B", 0.7956, 0.3748, 0.9526], ["O", 0.037, 0.2042, 0.6482], ["O", 0.031, 0.5991, 0.5058], ["O", 0.9548, 0.6823, 0.944], ["B", 0.0891, 0.1408, 0.945], ["B", 0.0278, 0.7981, 0.7338], ["O", 0.2889, 0.7732, 0.8876], ["O", 0.833, 0.0057, 0.5187], ["O", 0.0267, 0.7681, 0.8462], ["O", 0.2476, 0.6819, 0.5029], ["O", 0.1277, 0.813, 0.7493], ["Al", 0.9096, 0.8812, 0.5262], ["O", 0.851, 0.3408, 0.6946], ["Al", 0.048, 0.272, 0.8278], ["O", 0.0976, 0.071, 0.913], ["O", 0.6328, 0.0013, 0.6553], ["O", 0.4172, 0.6851, 0.5434], ["B", 0.6618, 0.6607, 0.9297]]}, "structure_after_r2scan": {"lattice_angstrom": [[12.219, 0.0, 0.0], [0.0, 12.219, 0.0], [0.0, 0.0, 33.347]], "sites_fractional": [["In", 0.988, 0.9991, 0.4619], ["In", 0.259, 0.2715, 0.4544], ["In", 0.9983, 0.4824, 0.4548], ["In", 0.2642, 0.7717, 0.4592], ["In", 0.5152, 0.9871, 0.4623], ["In", 0.757, 0.2616, 0.4609], ["In", 0.4934, 0.5006, 0.4498], ["In", 0.7842, 0.7671, 0.4541], ["As", 0.1268, 0.3755, 0.407], ["As", 0.3825, 0.1191, 0.4177], ["As", 0.1292, 0.8856, 0.4136], ["As", 0.3749, 0.6378, 0.4112], ["As", 0.638, 0.3815, 0.4107], ["As", 0.8709, 0.1253, 0.4148], ["As", 0.6326, 0.8693, 0.4125], ["As", 0.8821, 0.619, 0.4107], ["In", 0.9961, 0.2463, 0.3661], ["In", 0.2563, 0.0028, 0.3677], ["In", 0.007, 0.7551, 0.3679], ["In", 0.254, 0.5057, 0.3651], ["In", 0.5013, 0.25, 0.3696], ["In", 0.7507, 0.0004, 0.3663], ["In", 0.5049, 0.7529, 0.3651], ["In", 0.7554, 0.5045, 0.3643], ["As", 0.125, 0.125, 0.3206], ["As", 0.375, 0.375, 0.3206], ["As", 0.125, 0.625, 0.3206], ["As", 0.375, 0.875, 0.3206], ["As", 0.625, 0.125, 0.3206], ["As", 0.875, 0.375, 0.3206], ["As", 0.625, 0.625, 0.3206], ["As", 0.875, 0.875, 0.3206], ["In", 0.0, 0.0, 0.2748], ["In", 0.25, 0.25, 0.2748], ["In", 0.0, 0.5, 0.2748], ["In", 0.25, 0.75, 0.2748], ["In", 0.5, 0.0, 0.2748], ["In", 0.75, 0.25, 0.2748], ["In", 0.5, 0.5, 0.2748], ["In", 0.75, 0.75, 0.2748], ["As", 0.125, 0.375, 0.229], ["As", 0.375, 0.125, 0.229], ["As", 0.125, 0.875, 0.229], ["As", 0.375, 0.625, 0.229], ["As", 0.625, 0.375, 0.229], ["As", 0.875, 0.125, 0.229], ["As", 0.625, 0.875, 0.229], ["As", 0.875, 0.625, 0.229], ["In", 0.0, 0.25, 0.1832], ["In", 0.25, 0.0, 0.1832], ["In", 0.0, 0.75, 0.1832], ["In", 0.25, 0.5, 0.1832], ["In", 0.5, 0.25, 0.1832], ["In", 0.75, 0.0, 0.1832], ["In", 0.5, 0.75, 0.1832], ["In", 0.75, 0.5, 0.1832], ["As", 0.125, 0.125, 0.1374], ["As", 0.375, 0.375, 0.1374], ["As", 0.125, 0.625, 0.1374], ["As", 0.375, 0.875, 0.1374], ["As", 0.625, 0.125, 0.1374], ["As", 0.875, 0.375, 0.1374], ["As", 0.625, 0.625, 0.1374], ["As", 0.875, 0.875, 0.1374], ["In", 0.9932, 0.0032, 0.0869], ["In", 0.2437, 0.256, 0.0939], ["In", 0.9913, 0.5058, 0.0928], ["In", 0.2466, 0.7544, 0.0897], ["In", 0.5041, 0.994, 0.0943], ["In", 0.7469, 0.2519, 0.089], ["In", 0.4973, 0.5002, 0.0913], ["In", 0.7493, 0.754, 0.0923], ["As", 0.1103, 0.3733, 0.0486], ["As", 0.3799, 0.1311, 0.0554], ["As", 0.126, 0.8759, 0.0375], ["As", 0.3776, 0.6316, 0.0453], ["As", 0.5982, 0.3597, 0.0444], ["As", 0.8654, 0.1282, 0.0387], ["As", 0.6112, 0.8614, 0.0471], ["As", 0.8696, 0.6285, 0.0449], ["In", 0.9836, 0.2814, 0.9948], ["In", 0.2514, 0.0362, 0.0042], ["In", 0.0133, 0.7243, 0.9959], ["In", 0.2427, 0.4974, 0.0092], ["In", 0.4666, 0.2218, 0.9902], ["In", 0.6944, 0.0181, 0.0052], ["In", 0.4838, 0.7523, 0.9903], ["In", 0.7176, 0.5088, 0.0089], ["O", 0.5976, 0.1844, 0.5668], ["O", 0.1448, 0.4639, 0.715], ["O", 0.5695, 0.5234, 0.5959], ["O", 0.9312, 0.9355, 0.9369], ["O", 0.9092, 0.4693, 0.721], ["Al", 0.8878, 0.9951, 0.8233], ["Al", 0.5527, 0.0665, 0.695], ["O", 0.1347, 0.2424, 0.8729], ["B", 0.8069, 0.7359, 0.6655], ["B", 0.2365, 0.7468, 0.8513], ["O", 0.4948, 0.6433, 0.7301], ["O", 0.423, 0.6311, 0.8461], ["Al", 0.6915, 0.9645, 0.7611], ["B", 0.3016, 0.8041, 0.9222], ["O", 0.293, 0.369, 0.6761], ["O", 0.7059, 0.5253, 0.7502], ["B", 0.5133, 0.437, 0.7952], ["B", 0.104, 0.0207, 0.7963], ["O", 0.2559, 0.8337, 0.8287], ["O", 0.2197, 0.6591, 0.5703], ["O", 0.3248, 0.5074, 0.9436], ["B", 0.7466, 0.6433, 0.5317], ["Al", 0.0363, 0.301, 0.905], ["O", 0.7108, 0.3278, 0.6282], ["O", 0.351, 0.782, 0.749], ["B", 0.8723, 0.359, 0.728], ["O", 0.196, 0.9714, 0.7748], ["O", 0.5076, 0.9006, 0.9641], ["B", 0.844, 0.7062, 0.9309], ["Al", 0.3223, 0.568, 0.8174], ["O", 0.9499, 0.5221, 0.8806], ["O", 0.84, 0.1122, 0.6449], ["O", 0.5148, 0.4218, 0.7561], ["O", 0.5274, 0.1133, 0.8329], ["Al", 0.7497, 0.0213, 0.671], ["O", 0.3524, 0.0955, 0.8677], ["O", 0.938, 0.0191, 0.8719], ["B", 0.643, 0.1959, 0.5308], ["O", 0.8944, 0.3543, 0.4812], ["Al", 0.224, 0.8209, 0.7779], ["Al", 0.044, 0.1201, 0.549], ["Al", 0.246, 0.2914, 0.5522], ["O", 0.1258, 0.1321, 0.982], ["Al", 0.3485, 0.4201, 0.6278], ["B", 0.2204, 0.4165, 0.6957], ["Al", 0.5356, 0.8468, 0.6531], ["O", 0.7092, 0.1424, 0.8814], ["O", 0.2388, 0.7931, 0.6399], ["O", 0.5997, 0.2589, 0.5001], ["B", 0.4007, 0.667, 0.7479], ["O", 0.6004, 0.629, 0.9705], ["O", 0.1948, 0.3253, 0.5058], ["B", 0.7369, 0.0321, 0.5138], ["O", 0.5161, 0.0345, 0.898], ["Al", 0.0263, 0.5367, 0.929], ["O", 0.0416, 0.5639, 0.6504], ["O", 0.206, 0.6497, 0.8332], ["O", 0.3875, 0.8882, 0.4841], ["Al", 0.5776, 0.5216, 0.7251], ["O", 0.6762, 0.6675, 0.8313], ["Al", 0.5817, 0.4182, 0.9124], ["O", 0.8303, 0.7099, 0.6264], ["O", 0.8019, 0.9819, 0.7213], ["B", 0.9482, 0.1236, 0.6277], ["O", 0.4161, 0.4225, 0.8176], ["Al", 0.115, 0.8574, 0.6234], ["Al", 0.7342, 0.539, 0.8044], ["O", 0.1595, 0.929, 0.5788], ["O", 0.6371, 0.6518, 0.5277], ["O", 0.4599, 0.3661, 0.9304], ["Al", 0.1224, 0.0656, 0.6688], ["O", 0.7567, 0.6267, 0.9275], ["O", 0.8254, 0.8496, 0.6745], ["Al", 0.474, 0.3322, 0.5059], ["B", 0.8577, 0.8844, 0.7126], ["B", 0.3313, 0.8234, 0.6276], ["B", 0.2199, 0.0071, 0.7354], ["O", 0.0532, 0.799, 0.5345], ["O", 0.8133, 0.454, 0.8354], ["Al", 0.7637, 0.7563, 0.8031], ["O", 0.6697, 0.1454, 0.6826], ["B", 0.0288, 0.6248, 0.6182], ["O", 0.4247, 0.1004, 0.6755], ["O", 0.5808, 0.4946, 0.6729], ["O", 0.5863, 0.5627, 0.9021], ["O", 0.8885, 0.8486, 0.58], ["O", 0.5928, 0.4866, 0.8189], ["O", 0.0657, 0.9393, 0.6597], ["Al", 0.263, 0.0497, 0.5818], ["O", 0.3957, 0.2663, 0.5426], ["O", 0.7436, 0.1502, 0.5186], ["O", 0.9842, 0.2004, 0.5114], ["Al", 0.0673, 0.5985, 0.8517], ["Al", 0.6006, 0.4098, 0.6288], ["O", 0.3903, 0.1202, 0.6047], ["O", 0.636, 0.9933, 0.5043], ["Al", 0.026, 0.5354, 0.7006], ["O", 0.1405, 0.5609, 0.8973], ["O", 0.3333, 0.5996, 0.7673], ["O", 0.5768, 0.7205, 0.6414], ["O", 0.6384, 0.3216, 0.8809], ["O", 0.82, 0.7946, 0.9613], ["B", 0.9817, 0.9958, 0.9072], ["O", 0.699, 0.8273, 0.7669], ["B", 0.9485, 0.3049, 0.5152], ["O", 0.3473, 0.3584, 0.9868], ["O", 0.8704, 0.3254, 0.7668], ["O", 0.9264, 0.8454, 0.4711], ["Al", 0.7638, 0.2383, 0.6618], ["O", 0.9354, 0.8398, 0.7356], ["Al", 0.4721, 0.2261, 0.5858], ["O", 0.8518, 0.7647, 0.8934], ["Al", 0.2389, 0.6181, 0.9305], ["O", 0.8591, 0.8414, 0.8302], ["O", 0.7796, 0.6655, 0.6935], ["O", 0.8375, 0.3745, 0.9845], ["Al", 0.5315, 0.5739, 0.5478], ["B", 0.3766, 0.4115, 0.9522], ["O", 0.3681, 0.0977, 0.9623], ["Al", 0.8308, 0.5958, 0.7349], ["O", 0.9073, 0.1719, 0.8094], ["B", 0.3744, 0.8639, 0.72], ["O", 0.9946, 0.1933, 0.9378], ["O", 0.2984, 0.9457, 0.7171], ["O", 0.801, 0.554, 0.5454], ["B", 0.8282, 0.8959, 0.9436], ["O", 0.8075, 0.732, 0.516], ["Al", 0.5155, 0.5963, 0.6399], ["O", 0.0152, 0.5904, 0.5797], ["O", 0.7874, 0.2737, 0.925], ["O", 0.7233, 0.238, 0.8002], ["Al", 0.646, 0.0622, 0.9209], ["O", 0.6773, 0.417, 0.9522], ["B", 0.9054, 0.7738, 0.607], ["B", 0.3595, 0.0946, 0.644], ["O", 0.4094, 0.3513, 0.4598], ["Al", 0.4237, 0.9864, 0.9367], ["O", 0.1637, 0.0863, 0.7184], ["O", 0.8369, 0.6408, 0.7856], ["O", 0.2365, 0.4406, 0.8136], ["O", 0.1307, 0.1109, 0.8185], ["Al", 0.9342, 0.5085, 0.547], ["O", 0.9813, 0.6552, 0.7241], ["O", 0.2186, 0.8785, 0.5122], ["O", 0.0186, 0.7449, 0.6199], ["B", 0.3202, 0.9285, 0.5144], ["O", 0.0594, 0.9933, 0.5213], ["O", 0.3456, 0.0048, 0.5411], ["Al", 0.2427, 0.1679, 0.8476], ["B", 0.3208, 0.3613, 0.8139], ["B", 0.8308, 0.2439, 0.7915], ["O", 0.4206, 0.8667, 0.6172], ["O", 0.0551, 0.5072, 0.8114], ["O", 0.0934, 0.3214, 0.7938], ["O", 0.9522, 0.3337, 0.8629], ["O", 0.9586, 0.3684, 0.5481], ["B", 0.4621, 0.0854, 0.8634], ["O", 0.2509, 0.0565, 0.6397], ["O", 0.1369, 0.6037, 0.9717], ["B", 0.902, 0.4398, 0.8577], ["B", 0.1215, 0.8977, 0.5368], ["Al", 0.6668, 0.1315, 0.8269], ["O", 0.4741, 0.3356, 0.6203], ["O", 0.3136, 0.9101, 0.9201], ["O", 0.6116, 0.1314, 0.9661], ["B", 0.7135, 0.2522, 0.8947], ["B", 0.9129, 0.7754, 0.8597], ["O", 0.1814, 0.1591, 0.5632], ["O", 0.7457, 0.0192, 0.8081], ["O", 0.5778, 0.0293, 0.7437], ["B", 0.2959, 0.6494, 0.5408], ["O", 0.3118, 0.2559, 0.8156], ["O", 0.7384, 0.9664, 0.9416], ["O", 0.9583, 0.1013, 0.5888], ["O", 0.2578, 0.3748, 0.5927], ["B", 0.1203, 0.4221, 0.8048], ["O", 0.0068, 0.9767, 0.794], ["O", 0.5174, 0.4672, 0.5122], ["O", 0.3814, 0.5536, 0.6389], ["O", 0.0383, 0.3981, 0.9436], ["O", 0.3303, 0.7291, 0.9513], ["O", 0.4581, 0.8568, 0.6962], ["Al", 0.5592, 0.6053, 0.8503], ["Al", 0.1063, 0.6587, 0.5362], ["B", 0.7699, 0.3533, 0.9535], ["O", 0.0293, 0.1604, 0.6519], ["O", 0.0189, 0.5664, 0.5078], ["O", 0.9452, 0.651, 0.9447], ["B", 0.0743, 0.1149, 0.9469], ["B", 0.0133, 0.7568, 0.7378], ["O", 0.2425, 0.743, 0.8933], ["O", 0.8295, 0.9756, 0.5175], ["O", 0.01, 0.7293, 0.8522], ["O", 0.2343, 0.6523, 0.5029], ["O", 0.1135, 0.7712, 0.7528], ["Al", 0.9006, 0.8463, 0.5265], ["O", 0.8459, 0.2976, 0.697], ["Al", 0.0316, 0.2324, 0.8271], ["O", 0.0859, 0.0311, 0.9202], ["O", 0.6203, 0.9603, 0.6607], ["O", 0.4049, 0.6408, 0.543], ["B", 0.6501, 0.6146, 0.934]]}, "definitions": "The barrier for holes is the channel's valence edge less the insulator's, and that for electrons is the insulator's conduction edge less the channel's. By our own rule, the glass's valence edge passes over one filled level for every 20 anions, which in oxides usually puts it 0.2 to 0.7 eV under the highest, and with nitrogen can put it further. Its conduction edge passes over up to as many empty levels that are spread over fewer than ten atoms.", "run_times": ["r²SCAN and HSE06 on the channel's crystal in our DFT code (8 atoms): 52 s on 16 vCPUs (AMD EPYC).", "melt, quench and vibrations of the glass with PET-MAD, 6 runs (130 atoms): 977 to 2,703 s each on 4 vCPUs (AMD EPYC, Intel Xeon).", "r²SCAN relaxation of the glass in our DFT code, 6 runs (130 atoms): 220 to 573 s each on 16 vCPUs (AMD EPYC, Intel Xeon).", "levels of the glass in our DFT code, once with HSE06 and twice with dielectric-dependent PBE0, 6 runs (130 atoms): 246 to 554 s each on 16 vCPUs (AMD EPYC, Intel Xeon).", "melt and quench of the insulator on the channel with PET-MAD, 10 runs (290 atoms): 828 to 1,614 s each on 16 vCPUs (AMD EPYC, Intel Xeon).", "r²SCAN relaxation of the stack in our DFT code, 10 runs (290 atoms): 211 to 567 s each on 16 vCPUs (AMD EPYC, Intel Xeon)."]}